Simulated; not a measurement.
{"material": "amorphous Si₆₅Al₃₅ oxide", "family": "silicate glasses and oxynitrides", "design": {"base": "Si", "second": "Al", "second_percent": 35, "third": null, "third_percent": 0, "fourth": null, "fourth_percent": 0, "nitrogen": 0}, "nominal_atomic_percent": {"Al": 12.39, "O": 64.6, "Si": 23.01}, "method": "One cell of this glass, which learned potentials quenched from the melt and DFT then relaxed. One cell's values scatter about the glass's. Springs kept the hot anions from pairing. So fast a quench leaves more disorder than a real glass has, and the composition may really crystallise or unmix. VASP then calculated the cells in r²SCAN+rVV10 at one k-point, without spin. A cell counts as relaxed if no force is over 0.15 eV/Å. A learned potential proposes how the ions follow a strain or a field, and directions in which it slides are pinned. That can leave one cell's modulus a fifth too high. The moduli are Voigt's averages, an upper bound. Neighbours are counted within 1.32 times the cation's usual distance to its three nearest anions, and their means are over the cations. The mean bond length averages each kind of bond's median. The formation energy is from the elements' crystals and molecules, whose runs had their own cutoff and k-meshes, with no correction. The electrons' responses are plain r²SCAN's. The spectrum is of independent electrons on a finer mesh, with the empty bands raised by HSE06's shift. Tauc's line is fitted where α is 30,000 to 200,000 per cm, and no gap is given where it ends well below the cells' lowest transitions. The index is at 633 nm, from ε∞ in a finite field, with that spectrum's dispersion.", "check_against_measurements": {"summary": "Against measurements on dense films and bulk glasses of oxides and oxynitrides, this method's mean error, and its root-mean-square error in a change, were: density 1% low and 5% (45 cases); Young's modulus 18% low and 21% (29 cases); index 1% high and 3% (34 cases); dielectric constant κ 3% low and 37% (76 cases); Tauc gap 13% low and 23% (31 cases, and 1 with no value). Over amorphous materials of all sorts, they were 1% high and 2% for 50 bond lengths, and 1% high and 13% for 53 coordination numbers. No formation energy or thermal conductivity was compared.", "properties": {"density": {"bar": "met", "least_change_taken_as_resolved": "12%"}, "Young's modulus": {"bar": "missed, with an error in a change of 21% (23% among films), against a bar of 11% and 64% for predicting no change", "least_change_taken_as_resolved": "26%"}, "refractive index": {"bar": "missed, with an error in a change of 4.1% among films, against a bar of 3.5% and 19% for predicting no change", "least_change_taken_as_resolved": "7%"}, "dielectric constant κ": {"bar": "missed, with an error in a change of 37% (45% among films), against a bar of 15% and 90% for predicting no change", "least_change_taken_as_resolved": "57%"}, "Tauc gap": {"bar": "missed, with an error in a change of 23%, against a bar of 9% and 39% for predicting no change", "least_change_taken_as_resolved": "26%"}, "mean bond length": {"bar": "missed, with an error in a change of 2.7% among films, against a bar of 2% and 22% for predicting no change", "least_change_taken_as_resolved": "4%"}, "mean coordination number": {"bar": "missed, with an error in a change of 13% (15% among films), against a bar of 10% and 69% for predicting no change", "least_change_taken_as_resolved": "17%"}}}, "atoms_in_the_cell": {"Al": 12, "O": 62, "Si": 22}, "density_g_per_cm3": 2.429, "youngs_modulus_gpa": 84.856, "mean_coordination": 4.176, "mean_bond_length_angstrom": 1.69, "formation_energy_ev_per_atom": -2.981, "static_dielectric_constant": 4.755, "refractive_index": 1.519, "tauc_gap_ev": 6.428, "bulk_modulus_gpa": 50.029, "shear_modulus_gpa": 34.854, "electronic_dielectric_constant": 2.279, "hse06_gap_between_levels_at_gamma_ev": 5.63, "failures": [], "structure_from_the_learned_potential": {"cubic_cell_side_angstrom": 11.013, "positions_angstrom": {"Al": [[3.326, 1.807, 6.52], [5.327, 6.568, 6.213], [5.229, 3.846, 7.338], [0.545, 3.474, 6.917], [7.571, 7.031, 3.848], [2.232, 3.553, 2.061], [0.738, 9.297, 1.723], [10.661, 4.226, 1.459], [5.445, 8.969, 5.288], [0.608, 0.81, 7.467], [4.671, 9.885, 7.806], [2.064, 10.737, 9.861]], "O": [[0.747, 4.108, 5.335], [5.817, 8.907, 9.557], [0.834, 10.756, 6.146], [8.244, 7.886, 2.446], [2.102, 1.899, 1.906], [1.067, 3.846, 0.407], [5.391, 3.639, 3.638], [1.49, 8.046, 2.62], [9.916, 5.642, 0.844], [10.379, 7.219, 6.996], [4.891, 9.202, 3.678], [10.4, 2.047, 6.868], [6.781, 3.469, 8.066], [2.858, 4.158, 3.717], [6.459, 5.115, 6.294], [4.484, 8.84, 0.912], [4.284, 2.468, 8.04], [10.039, 2.737, 1.95], [3.413, 10.818, 6.904], [7.998, 3.739, 3.182], [8.761, 9.168, 6.018], [6.593, 5.905, 3.002], [0.099, 4.763, 7.974], [4.294, 5.818, 5.005], [5.096, 2.366, 10.597], [6.158, 3.985, 1.265], [1.369, 6.402, 0.135], [8.959, 6.747, 4.851], [6.447, 7.568, 5.131], [0.974, 10.653, 2.836], [10.465, 8.236, 0.803], [5.244, 4.918, 10.041], [6.302, 10.401, 1.948], [6.228, 10.149, 6.387], [3.98, 7.121, 9.968], [9.25, 1.723, 4.322], [2.462, 9.129, 4.918], [1.654, 6.497, 4.637], [0.843, 4.662, 2.72], [4.209, 3.326, 5.882], [3.012, 1.147, 9.938], [4.663, 8.262, 6.792], [10.328, 6.781, 9.514], [3.424, 4.346, 0.829], [7.333, 0.001, 10.696], [8.25, 0.723, 6.54], [8.605, 5.485, 7.898], [8.045, 8.511, 10.783], [4.537, 5.575, 7.681], [7.947, 9.832, 8.396], [1.762, 2.237, 7.277], [5.293, 0.246, 8.793], [8.964, 10.215, 1.539], [7.795, 1.472, 2.016], [8.505, 3.465, 6.09], [10.94, 8.458, 4.734], [1.675, 10.358, 0.572], [3.688, 10.948, 2.169], [3.359, 9.506, 9.417], [2.864, 1.011, 4.944], [2.703, 4.951, 9.394], [0.657, 10.989, 8.944]], "Si": [[7.816, 10.207, 6.816], [1.412, 8.073, 4.229], [9.736, 7.887, 5.655], [2.141, 0.329, 1.96], [10.765, 6.722, 0.031], [6.571, 4.36, 2.784], [7.588, 0.077, 1.291], [4.13, 5.735, 9.215], [2.075, 4.959, 10.856], [2.318, 10.623, 5.581], [5.024, 3.836, 0.185], [7.684, 4.409, 7.123], [1.422, 4.98, 4.227], [9.059, 1.96, 5.918], [10.132, 6.033, 8.062], [4.387, 8.634, 10.334], [4.285, 4.305, 4.575], [8.812, 2.376, 2.897], [4.457, 1.488, 9.362], [4.824, 9.815, 2.218], [7.284, 9.629, 9.838], [8.808, 8.63, 1.2]]}}, "structure_relaxed_by_dft": {"cubic_cell_side_angstrom": 10.974, "positions_angstrom": {"Al": [[3.323, 1.798, 6.493], [5.299, 6.538, 6.188], [5.222, 3.829, 7.304], [0.549, 3.459, 6.913], [7.547, 7.016, 3.849], [2.209, 3.547, 2.041], [0.743, 9.262, 1.728], [10.6, 4.204, 1.451], [5.417, 8.936, 5.282], [0.602, 0.801, 7.451], [4.632, 9.837, 7.794], [2.043, 10.687, 9.833]], "O": [[0.741, 4.069, 5.323], [5.795, 8.86, 9.526], [0.82, 10.715, 6.123], [8.228, 7.885, 2.47], [2.101, 1.896, 1.886], [1.053, 3.838, 0.404], [5.38, 3.624, 3.603], [1.527, 8.008, 2.597], [9.861, 5.625, 0.841], [10.377, 7.224, 6.967], [4.871, 9.152, 3.674], [10.366, 2.036, 6.863], [6.772, 3.456, 8.043], [2.838, 4.135, 3.694], [6.434, 5.092, 6.266], [4.459, 8.786, 0.918], [4.285, 2.45, 8.007], [10.011, 2.696, 1.928], [3.398, 10.786, 6.88], [7.995, 3.751, 3.169], [8.731, 9.141, 5.974], [6.563, 5.907, 2.992], [0.101, 4.757, 7.957], [4.275, 5.8, 4.967], [5.078, 2.344, 10.577], [6.161, 4.002, 1.238], [1.364, 6.39, 0.14], [8.937, 6.702, 4.842], [6.429, 7.54, 5.138], [0.972, 10.613, 2.847], [10.431, 8.212, 0.821], [5.214, 4.882, 9.968], [6.288, 10.337, 1.933], [6.2, 10.118, 6.364], [3.946, 7.082, 9.934], [9.223, 1.714, 4.309], [2.463, 9.086, 4.911], [1.641, 6.466, 4.636], [0.816, 4.647, 2.712], [4.202, 3.308, 5.852], [2.996, 1.132, 9.892], [4.638, 8.228, 6.785], [10.292, 6.791, 9.482], [3.413, 4.345, 0.817], [7.306, 0.015, 10.65], [8.211, 0.73, 6.52], [8.574, 5.506, 7.865], [8.021, 8.486, 10.755], [4.502, 5.55, 7.627], [7.927, 9.78, 8.36], [1.763, 2.22, 7.265], [5.283, 0.226, 8.772], [8.943, 10.204, 1.537], [7.732, 1.482, 2.026], [8.494, 3.469, 6.068], [10.898, 8.433, 4.674], [1.673, 10.314, 0.578], [3.688, 10.914, 2.165], [3.342, 9.465, 9.381], [2.852, 1.01, 4.914], [2.67, 4.918, 9.337], [0.631, 10.935, 8.924]], "Si": [[7.787, 10.17, 6.787], [1.419, 8.036, 4.206], [9.714, 7.864, 5.623], [2.137, 0.329, 1.964], [10.72, 6.707, 0.04], [6.562, 4.362, 2.762], [7.558, 0.089, 1.286], [4.094, 5.708, 9.159], [2.063, 4.947, 10.809], [2.305, 10.585, 5.556], [5.014, 3.826, 0.178], [7.669, 4.408, 7.102], [1.406, 4.951, 4.215], [9.034, 1.959, 5.903], [10.107, 6.041, 8.034], [4.366, 8.588, 10.304], [4.269, 4.285, 4.542], [8.783, 2.367, 2.886], [4.448, 1.474, 9.332], [4.808, 9.766, 2.215], [7.258, 9.597, 9.803], [8.782, 8.616, 1.211]]}}, "run_times": ["melt and quench on the learned potential PET-MAD-S 1.6, 3 runs (99 atoms): 3,892 to 4,091 s each on 4 vCPUs (AMD EPYC, Intel Xeon).", "r²SCAN+rVV10 relaxation in VASP, 6 runs (96 to 99 atoms): 202 to 366 s each on 16 vCPUs (AMD EPYC, Intel Xeon).", "r²SCAN response to a field in VASP, 4 runs (96 to 99 atoms): 764 to 1,531 s each on 16 vCPUs (AMD EPYC, Intel Xeon).", "r²SCAN+rVV10 force constants in VASP, 4 runs (96 to 99 atoms): 385 to 668 s each on 16 vCPUs (AMD EPYC, Intel Xeon).", "r²SCAN+rVV10 elastic constants in VASP, 6 runs (96 to 99 atoms): 527 to 1,109 s each on 16 vCPUs (AMD EPYC, Intel Xeon).", "HSE06 levels in VASP, 4 runs (96 to 99 atoms): 106 to 147 s each on 16 vCPUs (AMD EPYC, Intel Xeon).", "r²SCAN optical spectrum in VASP, 4 runs (96 to 99 atoms): 313 to 593 s each on 16 vCPUs (AMD EPYC, Intel Xeon).", "r²SCAN response to a field in VASP (again, by damped steps, as the Born charges had missed their sum rule) (99 atoms): 1,891 s on 16 vCPUs (AMD EPYC).", "melt and quench on the learned potential PET-MAD-S 1.6 (with VASP's single points, to correct its pressure), 3 runs (96 atoms): 5,797 to 6,787 s each on 4 vCPUs (AMD EPYC)."]}